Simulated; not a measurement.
{"formula": "KEuCu2F8", "space_group": "I422", "property": "magnetic ordering temperature, exchange couplings and magnons", "method": {"name": "r²SCAN+U (U = 3 eV on Cu and 5.4 eV on Eu) linear response, with a classical Monte Carlo", "program": "The DFT code and UppASD 6.0.2", "known_error": "Our tests had too few crystals with such spins to give its error."}, "notes": ["The spins are turned slightly, with all the electrons free to relax, and the energy is mapped on E = −Σ J e·e over pairs of unit vectors, so a positive J favours parallel spins.", "The response is on a k-mesh of 125 points, with 132 empty bands and a smearing of 0.05 eV.", "The Curie–Weiss temperature is much rougher than an ordering temperature, and can have the wrong sign where couplings compete.", "With a U the couplings and magnons may still be too strong. Classical spins order too low, which can hide that in the temperature.", "On Cu, r²SCAN's magnons are probably too high, as Sr₂CuO₂Cl₂'s are by over half.", "The remaining notes are on the crystal's structure and ground state.", "r²SCAN puts Eu's filled 4f levels too high, which narrows the gap of a compound of divalent Eu or closes it, and its volume can be 5% too small. It also binds trivalent Eu too weakly, by about 0.6 eV for each Eu atom beyond its usual error, in our test against measurement.", "Beside the open 4f shell of trivalent Ce, Eu or Yb, the gap in r²SCAN+U usually opens at the 4f levels, and was 4 to 8 times too narrow in our tests on five oxides.", "r²SCAN+U can choose the wrong magnetic order, or give one to a crystal that really has none."], "caution": "Some of these results are doubtful; see the notes after them.", "structure": {"cell": {"a": 5.662, "c": 10.41}, "sites": [["K", "2a", 0, 0, 0], ["Eu", "2b", 0, 0, 0.5], ["Cu", "4d", 0, 0.5, 0.25], ["F", "16k", 0.1484, 0.3077, 0.6251]], "relaxed_in": "r²SCAN+U (U = 3 eV on Cu)", "starting_structure": "a calculated one, made by putting other elements into a structure from the Materials Project or the Crystallography Open Database and relaxing it with the learned potential PET-OMat"}, "values": {"curie_temperature_K": null}, "ground_state": {"method": "r²SCAN+U", "program": "dft", "energy_above_hull_meV_per_atom": 18, "magnetic_order": "ferromagnetic"}, "notes_on_the_results": {"notes": ["None of the figures below is given as a value, since its Eu has the moment of the trivalent ion, whose real orbital moment cancels its spin, so that the real crystal may lack the model's spins on Eu.", "This response gave KCuF₃ over four times its measured temperature, so for a fluoride with spins on Cu none of the figures below is given as a value.", "In this calculation it is an insulator. Its spins are Eu 6.01 and Cu 0.99 μB, with what they induce around them.", "The chief couplings in meV, each with the first atom's number of such neighbours: Eu–Cu +0.82 (8 at 3.85 Å); Cu–Cu +0.03 (4 at 4.00 Å), −0.07 (8 at 6.57 Å).", "All of one atom's couplings add up to: Eu +6.60, Cu +2.84 meV. The model fades them out between 7 and 14 Å, and each sum is of the faded ones, though the chief couplings are given whole.", "In the model this order is stable against every small turn, so no spiral, canting or other order lies lower.", "In a classical Monte Carlo (UppASD) it orders at 11 K, against 17 K in mean field. The Curie–Weiss temperature is +7.9 K for these classical spins.", "Magnons, by UppASD's linear spin-wave theory without anisotropy: their band is 8.8 meV wide, and the stiffness D of ħω = Dq² is 6.2 meV Å², the geometric mean of three principal values that run from 5.7 to 7.5. That is an exchange stiffness A of 0.12 pJ/m.", "In our tests this response put near neighbours' couplings up to about 4 meV too far in favour of the order that it started from. With couplings as weak as these, that can decide whether the order is stable, and raise its temperature and its magnons' energies and speeds.", "With the same couplings, quantum spins that all had one S would have mean-field and Curie–Weiss temperatures (S + 1)/S times as large as these classical ones. But the model's moments differ in size, and if the real spins do too, no such factor holds.", "The remaining notes are on the crystal's structure and ground state.", "Its Eu has a moment of about 6 μB, which marks it as trivalent, or nearly so. The real trivalent ion has no moment in its ground state, since its orbital moment, which is left out here, cancels its spin. r²SCAN+U also puts its one empty majority-spin 4f level at or just above the Fermi level, which closes any real gap or makes it far too narrow."]}, "run_times": {"this_property": ["r²SCAN+U single point (12 atoms, 5×5×5 k-mesh, spin-polarised, light settings): 10 s on 4 vCPUs (AMD EPYC).", "r²SCAN+U single point with exchange couplings (12 atoms, 5×5×5 k-mesh, spin-polarised): 2.8 min on 16 vCPUs (Intel Xeon).", "UppASD, classical Heisenberg Monte Carlo temperature scan with the model's ground state and spin waves (3 spins and 307 couplings per cell, supercells of some thousands of spins): 19 s on 16 vCPUs (AMD EPYC).", "Together these used 51 vCPU-minutes."]}}